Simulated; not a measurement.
{"formula": "CaSe", "space_group": "Fm-3m", "property": "band gap", "method": {"name": "HSE06, without phonons or spin–orbit coupling, but for the values that name the coupling", "program": "dft", "known_error": "In our tests on 150 semiconductors to which it gave 1 to 4 eV, HSE06 missed the measured gap by 0.3 eV on average, and was up to about 1 eV too narrow in ionic ones."}, "notes": ["The change that spin–orbit coupling makes to the gap is from HSE06 made self-consistent with it.", "In our tests on 16 gaps under 4 eV, HSE06 with the coupling was 0.2 eV narrower than measured on average, and it can be 1 eV narrower in an ionic crystal."], "values": {"band_gap_eV": 2.96, "gap_type": "indirect", "valence_top_at": "Γ", "conduction_bottom_at": "X", "least_direct_gap_eV": 4.01, "least_direct_gap_at": "X", "band_gap_with_spin_orbit_eV": 2.82, "least_direct_gap_with_spin_orbit_eV": 3.89}, "measured": ["The measured band gap is 3.85 eV, an indirect gap, from Γ to X, at an unstated temperature, taken here to be of the form with space group Fm-3m (quoted by Pozhivatenko, Ukrainian Journal of Physics, 2020).", "The measured least direct gap is 4.9 eV, at an unstated temperature (quoted by Pozhivatenko, Ukrainian Journal of Physics, 2020).", "A measured gap includes the effects of vibrations and of spin–orbit coupling, which usually narrow it, and an optical one is lower again by the exciton's binding. Where the gap is indirect, a value that isn't said to be direct or indirect may be the lowest direct gap.", "Measured: band gap 3.85 eV (NaCl structure, 2 K, indirect, X-Gamma).", "Measured: band gap 3.85 eV (NaCl type, single crystal, 2 K, indirect, X conduction band to Γ valence band).", "Measured: smallest direct gap 4.9 eV (NaCl structure, 2 K, at X).", "Measured: smallest direct gap 4.9 eV (NaCl type, single crystal, 2 K, direct gap at X point)."], "structure": {"cell": {"a": 5.909}, "sites": [["Ca", "4a", 0, 0, 0], ["Se", "4b", 0.5, 0.5, 0.5]], "relaxed_in": "r²SCAN+rVV10", "starting_structure": "a measured one from the Crystallography Open Database"}, "ground_state": {"method": "r²SCAN+rVV10", "program": "dft", "energy_above_hull_meV_per_atom": 0, "band_gap_eV": 2.45, "magnetic_order": "none"}, "run_times": {"this_property": ["HSE06 single point (2 atoms, 6×6×6 k-mesh): 3 s on 16 vCPUs (AMD EPYC).", "r²SCAN+SOC single point with band energies (2 atoms, 5×5×5 k-mesh, with a search for the band edges): 7 s on 4 vCPUs (Intel Xeon).", "HSE06+SOC single point (2 atoms, 6×6×6 k-mesh): 18 s on 16 vCPUs (Intel Xeon).", "r²SCAN single point, 2 runs (2 atoms): 1 s (6×6×6 k-mesh) and 1 s (9×9×9 k-mesh) on 4 vCPUs (Intel Xeon 6975P-C).", "r²SCAN single point with band energies, 2 runs (2 atoms, 6×6×6 k-mesh): 1 s (bands at 46 k-points) and 1 s (bands at 6 k-points) on 4 vCPUs.", "Together these used 6.3 vCPU-minutes."]}}